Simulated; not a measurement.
{"material": "AlN with B on 4.17% of the cation sites, as a (0001) film at +2% biaxial strain", "series": ["AlN with 2 B on cation sites, in a cell of 48 formula units, as a film: the strain changes", "AlN with n B on cation sites, in a cell of 48 formula units, as a film at +2% strain: the number n changes"], "method": "Plane-wave PAW DFT in our DFT code, with static nuclei, in a neutral periodic cell of 48 formula units, Al46B2N48. Structures were searched with the learned potential PET-MAD, which also proposed the steps, and relaxed on r²SCAN+rVV10's forces at the k-point (¼, ¼, ¼). Values in r²SCAN, PBEsol and LDA are each relaxed again in that functional, on its own lattice, and HSE06's are single points on the r²SCAN+rVV10 structures. Energies, gaps and charges are taken on four k-points that include Γ, after a search for lower electronic states, which also tries spin in the main method, and in the others if the gap is narrow. A gap is between the last filled and the first empty level there, a defect's included. The smooth cutoff is centred at 570 eV, or 510 eV in HSE06. The film is a bulk cell with no surfaces, whose plane is held at this strain from the same composition's stress-free wurtzite phase (positive is tensile). Its height is free. The cations are in one fixed quasi-random arrangement. Coordinations are Hoppe's effective ones, with their weighted bond lengths. The layered structure is the wurtzite's own cell, relaxed with each column's mean buckling held at zero, so it needn't be a minimum. Two cells' levels are lined up by the mean electrostatic potential at their N atoms. There is no vibrational, surface or interface energy.", "known_errors": ["The checks against measurements give mean differences, for r²SCAN+rVV10 unless another method is named. Our marks were set beforehand. A value's is in brackets, and changes between compositions or stresses have to be within 50% of their size, with 80% going the right way.", "The lattice constant a, against AlScN and GaScN films: 0.8% off on 13 values (mark 1%); the changes are 31% off; 9 of 9 go the right way. This met our marks.", "The ratio c/a, against AlScN, AlBN, GaScN and ZnMgO films: 0.9% off on 20 values (mark 1.5%); the changes are 33% off; 12 of 12 go the right way. This met our marks.", "The HSE06 gap, against AlScN, AlBN, AlYN and ZnMgO films: 12% off on 13 values (mark 10%); the changes are 39% off; 7 of 8 go the right way. This missed our marks.", "The dopant's share past which rock salt is lower than wurtzite, against where it first appears in films: 33% off on 4 values (mark 25%). This missed our marks. It's 49% against 35 to 40% in AlScN, 37% against 58% in ZnMgO, and 19% against 30% in AlCrN.", "Other dopants weren't checked, nor the effects of vacancies or strain.", "VASP's r²SCAN+rVV10 differs by 1% on 7 energies (of 339 meV per formula unit on average).", "In undoped crystals, on 33 energies (of 350 meV per formula unit on average), the differences from the RPA are 3% for r²SCAN+rVV10, 5% for r²SCAN, 9% for PBEsol, 6% for LDA and 4% for HSE06.", "A doped cell's stress-free phases are searched twice, the second time harder. So a lower form may remain.", "Another quasi-random arrangement of the dopants changed 36 energies between phases by 5% on average, and 27 meV per formula unit at most."], "energy_over_the_wurtzite_phase_meV_per_formula_unit": {"layered hexagonal (held flat)": {"r²SCAN+rVV10": 293.9, "r²SCAN": 299.5, "PBEsol": 264.8, "LDA": 268.7, "HSE06": 291.9, "methods_agree_on_the_sign": "yes"}}, "lowest_of_these": {"r²SCAN+rVV10": "wurtzite", "r²SCAN": "wurtzite", "PBEsol": "wurtzite", "LDA": "wurtzite", "HSE06": "wurtzite"}, "changes": {"from": "AlN with B on 4.17% of the cation sites, as a (0001) film at 0% biaxial strain", "the layered hexagonal (held flat) phase's energy over the wurtzite phase's, in meV per formula unit": {"r²SCAN+rVV10": -132.4, "r²SCAN": -129.3, "PBEsol": -129.0, "LDA": -135.2, "HSE06": -130.2, "methods_agree_on_the_sign": "yes"}, "the wurtzite phase's gap, in eV": {"r²SCAN+rVV10": -0.41, "r²SCAN": -0.41, "PBEsol": -0.39, "LDA": -0.4, "HSE06": -0.41, "methods_agree_on_the_sign": "yes"}, "the wurtzite phase's last filled and first empty levels, in eV": {"HSE06": [0.23, -0.18]}}, "phases": {"wurtzite": {"search": "PET-MAD relaxed 17 starts, of which 17 kept this phase, and r²SCAN+rVV10 refined 1.", "r²SCAN+rVV10": {"a_A": 3.144, "c_A": 4.881, "c_over_a": 1.553, "mean_u": 0.3868, "least_and_most_buckling_of_a_column_A": [0.53, 0.7], "volume_per_cation_site_A3": 20.89, "by_element": {"Al": {"coordination": 4.0, "bond_A": 1.905, "bader_charge_e": 2.5}, "B": {"coordination": 3.9, "bond_A": 1.68, "bader_charge_e": 2.17}, "N": {"coordination": 3.9, "bond_A": 1.888, "bader_charge_e": -2.48}}, "mean_stress_in_the_plane_GPa": 9.0}, "r²SCAN": {"a_A": 3.148, "c_A": 4.889}, "PBEsol": {"a_A": 3.153, "c_A": 4.886}, "LDA": {"a_A": 3.128, "c_A": 4.848}, "gap_eV": {"r²SCAN+rVV10": 4.51, "r²SCAN": 4.52, "PBEsol": 3.75, "LDA": 4.04, "HSE06": 5.25}}, "layered hexagonal (held flat)": {"r²SCAN+rVV10": {"a_A": 3.144, "c_A": 4.362, "c_over_a": 1.387, "mean_u": 0.5, "least_and_most_buckling_of_a_column_A": [0.0, 0.0], "volume_per_cation_site_A3": 18.67, "by_element": {"Al": {"coordination": 3.9, "bond_A": 1.867, "bader_charge_e": 2.53}, "B": {"coordination": 3.0, "bond_A": 1.53, "bader_charge_e": 2.29}, "N": {"coordination": 3.6, "bond_A": 1.831, "bader_charge_e": -2.52}}, "mean_stress_in_the_plane_GPa": -17.2}, "r²SCAN": {"a_A": 3.148, "c_A": 4.376}, "PBEsol": {"a_A": 3.153, "c_A": 4.366}, "LDA": {"a_A": 3.128, "c_A": 4.317}, "gap_eV": {"r²SCAN+rVV10": 3.92, "r²SCAN": 3.94, "PBEsol": 3.23, "LDA": 3.44, "HSE06": 4.63}, "last_filled_and_first_empty_levels'_shifts_from_the_wurtzite_phase_eV": {"HSE06": [1.17, 0.55]}}}, "r²SCAN+rVV10_structure_of_the_wurtzite_phase": {"cell_A": [[9.432, 0.0, 0.0], [0.0, 10.891, 0.0], [0.0, 0.0, 9.763]], "fractional_positions": {"Al": "0.0005 0.9984 0.0000; 0.1681 0.2481 0.0000; 0.9984 0.1661 0.2494; 0.1675 0.4147 0.2503; 0.0032 0.0010 0.4997; 0.1678 0.2440 0.5001; 0.9993 0.1665 0.7508; 0.1667 0.4157 0.7500; 0.0004 0.5003 0.0002; 0.1672 0.7518 0.9998; 0.9970 0.6662 0.2501; 0.1714 0.9184 0.2545; 0.0019 0.5004 0.5002; 0.1712 0.7532 0.5000; 0.9993 0.6676 0.7497; 0.1681 0.9176 0.7435; 0.3343 0.9988 0.9981; 0.4994 0.2498 0.9999; 0.3350 0.1609 0.2539; 0.5003 0.4207 0.2504; 0.4989 0.2454 0.5002; 0.3338 0.1648 0.7442; 0.5014 0.4172 0.7497; 0.3335 0.5000 0.9998; 0.5042 0.7493 0.0039; 0.3374 0.6653 0.2497; 0.4998 0.9159 0.2545; 0.3332 0.4988 0.5008; 0.4969 0.7527 0.4940; 0.3348 0.6670 0.7502; 0.4990 0.9159 0.7431; 0.6653 0.9992 0.9994; 0.8325 0.2514 0.0003; 0.6665 0.1677 0.2500; 0.8321 0.4227 0.2505; 0.6626 0.0017 0.5004; 0.8333 0.2514 0.5000; 0.6669 0.1668 0.7505; 0.8319 0.4185 0.7496; 0.6661 0.5052 0.0048; 0.8286 0.7476 0.0044; 0.8287 0.9131 0.2503; 0.6650 0.5020 0.4936; 0.8320 0.7497 0.4940; 0.6662 0.6670 0.7480; 0.8328 0.9153 0.7493", "B": "0.3339 0.0001 0.5067; 0.6657 0.6681 0.2576", "N": "0.9994 0.9963 0.1955; 0.1688 0.2467 0.1952; 0.9987 0.1667 0.4430; 0.1682 0.4128 0.4445; 0.9990 0.0000 0.6933; 0.1662 0.2489 0.6936; 0.9992 0.1662 0.9454; 0.1668 0.4156 0.9443; 0.0016 0.5000 0.1941; 0.1674 0.7516 0.1951; 0.0028 0.6689 0.4435; 0.1849 0.9260 0.4507; 0.0004 0.5004 0.6944; 0.1674 0.7496 0.6937; 0.9988 0.6681 0.9456; 0.1680 0.9177 0.9387; 0.3359 0.9971 0.1896; 0.4992 0.2515 0.1951; 0.3338 0.1471 0.4504; 0.4981 0.4137 0.4436; 0.3339 0.9996 0.6732; 0.5005 0.2502 0.6936; 0.3342 0.1647 0.9395; 0.5020 0.4175 0.9453; 0.3326 0.4997 0.1932; 0.5179 0.7430 0.2017; 0.3330 0.6651 0.4428; 0.4822 0.9261 0.4499; 0.3335 0.4998 0.6950; 0.5009 0.7490 0.6881; 0.3352 0.6678 0.9458; 0.4992 0.9152 0.9395; 0.6648 0.0001 0.1946; 0.8318 0.2537 0.1942; 0.6674 0.1672 0.4436; 0.8338 0.4187 0.4437; 0.6669 0.0002 0.6937; 0.8332 0.2511 0.6945; 0.6666 0.1664 0.9445; 0.8313 0.4189 0.9452; 0.6657 0.5194 0.2015; 0.8149 0.7405 0.2009; 0.6643 0.6693 0.4236; 0.8325 0.9175 0.4436; 0.6661 0.5018 0.6886; 0.8320 0.7491 0.6890; 0.6660 0.6672 0.9396; 0.8328 0.9145 0.9452"}}, "run_times": ["one phase's search with PET-MAD, and its r²SCAN+rVV10 relaxations in our DFT code (96 atoms): 122 s on 4 vCPUs (AMD EPYC).", "one phase's search with PET-MAD, and its r²SCAN+rVV10 relaxations in our DFT code (96 atoms): 98 s on 8 vCPUs (AMD EPYC).", "one phase's r²SCAN+rVV10 relaxations in our DFT code as a clamped film, with starts and steps from PET-MAD (96 atoms): 118 s on 4 vCPUs (AMD EPYC).", "one route's r²SCAN+rVV10 relaxations and elastic bands in our DFT code, with starts and steps from PET-MAD (96 atoms): 489 s on 8 vCPUs (AMD EPYC).", "r²SCAN+rVV10 single points in our DFT code, with a search for lower electronic states and Bader charges (96 atoms): 122 s on 16 vCPUs (AMD EPYC).", "the phases, bands and saddle relaxed again in r²SCAN, in our DFT code, with steps from PET-MAD (96 atoms): 424 s on 8 vCPUs (AMD EPYC).", "r²SCAN single points in our DFT code, with a search for lower electronic states (96 atoms): 38 s on 16 vCPUs (AMD EPYC).", "the phases, bands and saddle relaxed again in PBEsol, in our DFT code, with steps from PET-MAD (96 atoms): 294 s on 8 vCPUs (AMD EPYC).", "PBEsol single points in our DFT code, with a search for lower electronic states (96 atoms): 36 s on 16 vCPUs (Intel Xeon).", "the phases, bands and saddle relaxed again in LDA, in our DFT code, with steps from PET-MAD (96 atoms): 303 s on 8 vCPUs (AMD EPYC).", "LDA single points in our DFT code, with a search for lower electronic states (96 atoms): 22 s on 16 vCPUs (AMD EPYC).", "HSE06 single points in our DFT code, with a search for lower electronic states (96 atoms): 23 s on one H200."]}